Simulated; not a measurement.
{"material": "amorphous SiO₂/largely crystalline HfO₂ with an oxide layer of 75% Ce and 25% Ga", "family": "dipole layers between amorphous silica and largely crystalline hafnia", "design": {"dopant": "Ce", "codopant": "Ga", "share": 25}, "added_cations_1e14_per_cm2": {"Ce": 5.44, "Ga": 1.81}, "method": "Learned potentials made this structure. NEP89 quenched the two films, and PET-MAD relaxed them, and then, with every mass set to 25 u, melted the middle of the stack at 5000 K, held it at 3200 K for 4.5 ps, cooled it to 1400 K in 9 ps and then to 100 K, and relaxed it. r²SCAN at 500 eV (PAW, Γ point, dipole correction) then relaxed it for up to 12 steps, towards 0.12 eV/Å. Atoms tagged 0 stayed where the potentials put them, and those tagged 2 moved as one body. The undoped stacks' and crystalline oxides' values were calculated beforehand in the DFT code, with the same PAW files. A threshold shift is the vacuum step of a blank, which is the same stack with a layer of HfO₂, less this stack's.", "check_against_measurements": "This method missed its check: for six elements, differences between mean shifts were 0.32 V off, where 0.25 was allowed and predicting no change gives 0.44. That supports a large change's direction, and not its size. The other quantities are unchecked. No measured shift was compared for Ce. No measured shift was compared for Ga.", "limits": "There is no silicon channel, gate metal or fixed charge, and the layer was put at the interface by hand. The potentials have no explicit long-range electrostatics. PET-MAD's energies favour large dipoles more than r²SCAN's do, so it probably exaggerates differences between layers. The slab's free faces can set its gap. The melt's height is fixed by an assumed volume for each oxide, which the added thickness mostly repeats.", "note": "This is one small glass. Its step scatters from glass to glass by 0.6 to 1.2 V, depending on the layer, so only the mean of many is a prediction. A state's shares are as the DFT code divides it among the atoms, and another division would give other shares.", "zero_of_the_shifts": "The blank only adds HfO₂ to HfO₂, which should shift nothing, yet its vacuum step lies 0.26 ± 0.05 V from that of the stack with no layer, for an unknown cause. So the zero of these shifts is unsure by about that much, and those from the blank were mostly more negative than the measured ones.", "threshold_shift_of_all_cells_V": {"mean": -0.463, "standard_error": 0.065, "cells": 123, "mean_from_the_stack_with_no_layer": -0.201}, "r2SCAN": {"vacuum_step_hafnia_less_silica_eV": -1.467, "slab_gap_eV": 1.787, "highest_filled_state_shares": {"O": 0.92, "Si": 0.02, "Hf": 0.01, "Ce": 0.05, "Ga": 0.0}, "lowest_empty_state_shares": {"O": 0.04, "Si": 0.0, "Hf": 0.0, "Ce": 0.96, "Ga": 0.0}, "threshold_shift_V": -0.21, "largest_force_left_eV_per_angstrom": 0.107, "dopants": {"Ce": {"effective_coordination_number": 5.64, "oxygen_bond_angstrom": 2.269, "share_of_its_oxygens_on_Si": 0.29, "share_of_its_oxygens_on_Hf": 0.74}, "Ga": {"effective_coordination_number": 3.82, "oxygen_bond_angstrom": 1.833, "share_of_its_oxygens_on_Si": 0.25, "share_of_its_oxygens_on_Hf": 0.75}}, "Si_O_Si_bridges": 40, "oxygens_on_one_Si": 16, "O_O_bonds": 0}, "structure_from_the_learned_potentials": {"cell_angstrom": [10.5, 10.5, 29.0], "elements": "O O O O Si O O Si Si Si O O Si O O O O Si Si O O O O O Si Si O Si O O O O O Si Si Si O Si Si Si Si O O O O O O Si O O O O O O O O O O Si Si Si O O Si O O Si O O O Si O O O Hf O O Hf O O O Hf O O Hf O Hf Hf O O O O Hf Hf Hf O O O Hf Hf O O O O O O O Hf Hf Hf Hf O O Hf Hf O O O O Hf O O Hf Hf O Hf O Hf O O O Hf O O O O O O Hf O O O O O O O O O Ce O O Ce O Ce O Ce Ga O O O O O O O Ce Ga Ce", "tags": "01001011111001110110111010011010100000000111001001101010000100000110111021211212122221222112111221122222221111111222111112112112121212122222121111111111111111111111111", "positions_angstrom": [[6.782, 2.084, 7.31], [9.113, 8.504, 10.496], [2.41, 1.189, 8.107], [6.141, 0.869, 5.07], [2.096, 7.161, 11.406], [6.708, 7.78, 6.339], [6.082, 8.074, 14.927], [9.187, 1.042, 11.734], [10.482, 5.408, 9.648], [2.111, 9.16, 15.416], [9.35, 2.099, 16.001], [4.824, 8.987, 5.191], [7.979, 6.825, 6.757], [4.879, 2.502, 11.698], [4.919, 5.731, 9.894], [1.217, 6.368, 10.238], [10.348, 5.186, 7.992], [2.418, 0.396, 9.521], [8.236, 7.397, 9.693], [9.706, 1.882, 7.713], [1.53, 0.799, 10.783], [3.558, 8.366, 15.331], [8.995, 5.989, 10.078], [5.014, 4.557, 7.507], [4.782, 2.116, 10.142], [10.426, 5.354, 6.377], [1.465, 5.712, 5.925], [0.464, 3.58, 12.038], [2.203, 9.345, 9.091], [2.702, 5.34, 8.202], [0.23, 4.024, 10.467], [10.083, 3.88, 5.82], [10.119, 2.235, 12.286], [9.359, 0.531, 8.547], [7.016, 2.098, 5.697], [4.957, 0.007, 5.798], [5.346, 5.989, 5.249], [6.513, 0.741, 8.167], [1.21, 9.049, 7.83], [5.143, 7.518, 5.858], [9.977, 2.309, 6.166], [6.624, 7.57, 10.079], [9.73, 10.146, 12.379], [2.034, 3.189, 12.43], [9.336, 6.486, 5.881], [7.905, 10.429, 8.186], [3.886, 0.728, 10.158], [2.366, 6.455, 7.076], [0.948, 1.643, 5.831], [5.764, 6.651, 12.34], [6.141, 1.449, 9.573], [7.331, 5.355, 6.946], [1.118, 8.46, 11.709], [8.602, 1.874, 5.357], [4.028, 3.355, 9.427], [1.222, 7.476, 7.621], [6.362, 3.542, 5.297], [3.753, 7.246, 6.722], [2.174, 0.802, 6.511], [5.243, 6.981, 10.867], [5.979, 4.816, 6.227], [10.334, 9.829, 8.106], [5.356, 10.391, 7.396], [4.13, 4.898, 8.824], [1.809, 9.721, 6.483], [3.669, 7.592, 10.983], [0.264, 2.424, 16.678], [3.577, 0.885, 5.691], [9.286, 0.94, 10.105], [7.591, 4.302, 13.25], [9.975, 8.632, 11.887], [8.545, 7.534, 8.076], [7.502, 5.561, 22.103], [9.299, 1.672, 20.284], [2.25, 6.68, 22.4], [3.3, 6.949, 17.984], [8.241, 7.402, 17.995], [9.252, 1.428, 22.401], [0.598, 6.366, 18.064], [7.5, 8.087, 21.911], [5.199, 4.464, 14.265], [4.0, 4.096, 23.5], [3.992, 2.84, 21.917], [5.751, 8.052, 23.863], [2.25, 1.431, 22.401], [5.76, 6.777, 20.296], [5.752, 6.678, 22.395], [4.0, 9.345, 23.498], [2.253, 5.246, 23.93], [1.516, 5.334, 15.475], [6.796, 9.731, 19.833], [0.498, 8.086, 21.914], [7.338, 7.879, 19.711], [0.285, 6.435, 14.162], [3.853, 2.892, 19.671], [5.754, 5.244, 23.923], [0.499, 2.837, 21.919], [3.61, 9.603, 19.417], [4.957, 7.304, 16.486], [5.752, 1.429, 22.4], [9.252, 2.801, 23.871], [2.248, 8.053, 23.869], [5.751, 10.493, 23.926], [2.252, 10.495, 23.927], [4.0, 0.314, 22.108], [7.5, 2.836, 21.916], [6.477, 5.872, 16.33], [7.693, 2.697, 19.71], [1.963, 0.131, 18.778], [0.383, 3.017, 19.68], [4.025, 7.69, 19.686], [4.93, 0.072, 16.119], [9.155, 5.989, 15.318], [0.501, 9.342, 23.498], [7.502, 9.341, 23.496], [9.252, 10.491, 23.928], [7.472, 1.235, 18.209], [2.362, 10.442, 14.426], [3.438, 3.393, 16.389], [3.242, 1.39, 15.945], [9.157, 6.975, 20.32], [7.502, 0.312, 22.109], [2.241, 5.223, 17.394], [5.408, 4.168, 16.608], [9.25, 8.05, 23.866], [0.475, 7.501, 19.704], [3.672, 1.478, 18.146], [7.503, 4.095, 23.496], [5.708, 1.933, 20.147], [9.25, 5.244, 23.925], [5.595, 8.202, 18.18], [0.502, 4.093, 23.503], [2.134, 1.604, 20.266], [5.75, 2.804, 23.868], [2.27, 6.871, 20.339], [0.502, 0.31, 22.108], [0.503, 5.559, 22.11], [2.25, 2.804, 23.873], [9.253, 6.678, 22.396], [3.992, 8.089, 21.914], [7.378, 3.783, 17.807], [4.0, 5.563, 22.108], [6.309, 2.516, 15.693], [0.564, 1.596, 18.112], [2.144, 10.067, 16.82], [3.862, 2.157, 14.168], [4.769, 4.203, 18.544], [7.701, 1.345, 12.325], [6.313, 2.585, 13.362], [0.069, 4.737, 13.083], [2.158, 6.354, 12.833], [8.944, 5.579, 17.433], [1.384, 2.139, 15.606], [5.593, 0.056, 18.379], [0.588, 9.338, 19.21], [3.035, 4.394, 14.148], [7.758, 2.251, 16.729], [0.306, 3.9, 17.402], [0.924, 8.162, 15.116], [3.939, 5.636, 16.111], [9.465, 7.5, 12.946], [4.734, 10.361, 13.009], [9.218, 4.122, 19.595], [2.153, 4.057, 19.259], [7.143, 6.153, 13.929], [4.973, 9.493, 14.547], [2.955, 0.976, 12.498]]}, "structure_after_r2SCAN": {"cell_angstrom": [10.5, 10.5, 29.0], "elements": "O O O O Si O O Si Si Si O O Si O O O O Si Si O O O O O Si Si O Si O O O O O Si Si Si O Si Si Si Si O O O O O O Si O O O O O O O O O O Si Si Si O O Si O O Si O O O Si O O O Hf O O Hf O O O Hf O O Hf O Hf Hf O O O O Hf Hf Hf O O O Hf Hf O O O O O O O Hf Hf Hf Hf O O Hf Hf O O O O Hf O O Hf Hf O Hf O Hf O O O Hf O O O O O O Hf O O O O O O O O O Ce O O Ce O Ce O Ce Ga O O O O O O O Ce Ga Ce", "tags": "01001011111001110110111010011010100000000111001001101010000100000110111021211212122221222112111221122222221111111222111112112112121212122222121111111111111111111111111", "positions_angstrom": [[6.782, 2.084, 7.31], [9.027, 8.54, 10.475], [2.41, 1.189, 8.107], [6.141, 0.869, 5.07], [2.039, 7.197, 11.339], [6.708, 7.78, 6.339], [6.067, 8.148, 14.874], [9.192, 1.071, 11.715], [10.427, 5.416, 9.629], [2.082, 9.207, 15.274], [9.227, 2.198, 15.841], [4.824, 8.987, 5.191], [7.979, 6.825, 6.757], [4.847, 2.569, 11.648], [4.873, 5.69, 9.961], [1.163, 6.372, 10.205], [10.348, 5.186, 7.992], [2.415, 0.388, 9.505], [8.189, 7.408, 9.671], [9.706, 1.882, 7.713], [1.506, 0.782, 10.752], [3.534, 8.423, 15.191], [8.946, 6.004, 10.074], [5.014, 4.557, 7.507], [4.772, 2.127, 10.104], [10.426, 5.354, 6.377], [1.465, 5.712, 5.925], [0.436, 3.609, 11.979], [2.217, 9.337, 9.081], [2.702, 5.34, 8.202], [0.16, 4.019, 10.418], [10.083, 3.88, 5.82], [10.15, 2.237, 12.284], [9.359, 0.531, 8.547], [7.016, 2.098, 5.697], [4.957, 0.007, 5.798], [5.346, 5.989, 5.249], [6.513, 0.741, 8.167], [1.21, 9.049, 7.83], [5.143, 7.518, 5.858], [9.977, 2.309, 6.166], [6.562, 7.568, 9.994], [9.67, 10.164, 12.388], [2.027, 3.283, 12.307], [9.336, 6.486, 5.881], [7.905, 10.429, 8.186], [3.872, 0.743, 10.156], [2.366, 6.455, 7.076], [0.948, 1.643, 5.831], [5.705, 6.794, 12.304], [6.133, 1.449, 9.57], [7.331, 5.355, 6.946], [1.034, 8.468, 11.656], [8.602, 1.874, 5.357], [4.006, 3.338, 9.374], [1.222, 7.476, 7.621], [6.362, 3.542, 5.297], [3.753, 7.246, 6.722], [2.174, 0.802, 6.511], [5.184, 7.03, 10.816], [5.979, 4.816, 6.227], [10.334, 9.829, 8.106], [5.356, 10.391, 7.396], [4.13, 4.898, 8.824], [1.809, 9.721, 6.483], [3.604, 7.629, 10.897], [0.156, 2.46, 16.525], [3.577, 0.885, 5.691], [9.302, 0.954, 10.097], [7.536, 4.363, 13.14], [9.901, 8.662, 11.853], [8.545, 7.534, 8.076], [7.331, 5.572, 21.953], [9.144, 1.694, 20.136], [2.08, 6.692, 22.25], [3.197, 6.989, 17.841], [8.13, 7.419, 17.857], [9.082, 1.44, 22.251], [0.481, 6.389, 17.95], [7.329, 8.099, 21.761], [5.188, 4.552, 14.18], [3.83, 4.108, 23.35], [3.821, 2.851, 21.767], [5.58, 8.064, 23.713], [2.079, 1.443, 22.251], [5.592, 6.81, 20.148], [5.582, 6.69, 22.245], [3.829, 9.357, 23.348], [2.082, 5.258, 23.78], [1.459, 5.398, 15.361], [6.78, 9.777, 19.654], [0.327, 8.098, 21.764], [7.19, 7.898, 19.564], [0.218, 6.468, 14.084], [3.708, 2.919, 19.538], [5.583, 5.256, 23.774], [0.328, 2.849, 21.769], [3.475, 9.652, 19.28], [4.888, 7.354, 16.381], [5.581, 1.441, 22.25], [9.081, 2.813, 23.722], [2.077, 8.065, 23.719], [5.58, 10.505, 23.776], [2.081, 10.507, 23.778], [3.829, 0.326, 21.958], [7.329, 2.848, 21.766], [6.403, 5.929, 16.243], [7.552, 2.727, 19.579], [1.822, 0.152, 18.622], [0.254, 3.02, 19.545], [3.858, 7.734, 19.556], [4.863, 0.134, 16.034], [9.08, 6.021, 15.212], [0.33, 9.354, 23.348], [7.331, 9.353, 23.347], [9.081, 10.503, 23.778], [7.351, 1.284, 18.081], [2.345, 10.482, 14.286], [3.326, 3.47, 16.299], [3.166, 1.463, 15.845], [8.999, 6.973, 20.167], [7.331, 0.324, 21.96], [2.154, 5.249, 17.274], [5.325, 4.222, 16.513], [9.079, 8.062, 23.716], [0.313, 7.543, 19.572], [3.544, 1.52, 18.008], [7.332, 4.107, 23.346], [5.556, 1.928, 20.005], [9.079, 5.256, 23.776], [5.471, 8.276, 18.078], [0.331, 4.105, 23.353], [1.974, 1.618, 20.116], [5.579, 2.816, 23.718], [2.106, 6.909, 20.189], [0.331, 0.322, 21.958], [0.332, 5.571, 21.96], [2.079, 2.815, 23.723], [9.082, 6.69, 22.246], [3.822, 8.101, 21.764], [7.246, 3.832, 17.682], [3.829, 5.574, 21.959], [6.179, 2.553, 15.607], [0.418, 1.618, 17.956], [2.082, 10.095, 16.68], [3.8, 2.274, 14.098], [4.658, 4.235, 18.443], [7.695, 1.417, 12.242], [6.295, 2.625, 13.285], [0.039, 4.783, 13.0], [2.141, 6.396, 12.766], [8.877, 5.592, 17.336], [1.296, 2.128, 15.482], [5.466, 0.096, 18.281], [0.451, 9.372, 19.056], [3.019, 4.505, 14.018], [7.653, 2.292, 16.615], [0.223, 3.938, 17.234], [0.89, 8.215, 14.972], [3.874, 5.69, 15.984], [9.373, 7.528, 12.898], [4.811, 10.514, 12.964], [9.099, 4.132, 19.433], [2.02, 4.072, 19.13], [7.086, 6.215, 13.875], [4.976, 9.569, 14.456], [2.93, 1.082, 12.432]]}, "run_times": ["melt and quench of 2 cells with the learned potential PET-MAD, 64 runs (167 atoms): 2,063 to 5,001 s each on 4 vCPUs (AMD EPYC, Intel Xeon).", "r²SCAN relaxation, 128 runs (167 atoms): 434 to 13,799 s each on 16 vCPUs (AMD EPYC, Intel Xeon).", "HSE06 single point, 4 runs (167 atoms): 563 to 1,136 s each on 16 vCPUs (AMD EPYC, Intel Xeon)."]}